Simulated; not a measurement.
{"formula": "Mg12In3Al", "space_group": "P4/mmm", "property": "orbital make-up of the electronic states", "method": {"name": "r²SCAN, with Löwdin's projections of the states", "program": "our DFT code", "known_error": "In our tests on 61 crystals, our DFT code and VASP agreed within 0.05 eV on a centre and 1 point on a share nine times in ten, but another choice of orbitals often changes a share by 10 to 60% of itself, and typically moves a centre by 0.1 eV, or by 0.3 for an early metal's d and 0.7 for a metal's p."}, "notes": ["Our DFT code projects the states on free atoms' orbitals, made orthogonal by Löwdin's method, and our own script averages over energy, so counts and shares are approximate.", "A shell's centre is the mean energy of the middle 80% of its filled states, over all its element's atoms, and its marks are the means around their 10% and 90% points. Its count includes its share of the bonds, so a formally empty shell has one too.", "Energies are from the Fermi level, and states are counted down to −17 eV. A shell may have gaps between its marks, so its centre is a mean and needn't be a level. Weight in a distant band can pull a mark far out, and the centre too.", "Densities of states are of both spins, and are converged to about 5%, except beside narrow peaks and in dips. Those at the Fermi level are averaged over about 0.1 eV, so beside a steep edge they take in its tail.", "These states are calculated without spin–orbit coupling, which would split In 5p."], "caution": "Some of these results are doubtful; see the notes after them.", "values": {"filled_shells": {"In 5s": {"electrons_per_atom": 1.7, "centre_eV": -5.6, "lower_mark_eV": -7.7, "upper_mark_eV": -1.9}, "In 5p": {"electrons_per_atom": 3.5, "centre_eV": -2.5, "lower_mark_eV": -5.2, "upper_mark_eV": -0.5}, "Al 3p": {"electrons_per_atom": 3.5, "centre_eV": -2.41, "lower_mark_eV": -5.1, "upper_mark_eV": -0.5}}, "states_at_the_fermi_level_per_eV_per_atom": 0.37, "mean_states_per_eV_per_atom_in_ranges_from_the_fermi_level": {"−1.5 to 0 eV": 0.38, "−0.3 to 0 eV": 0.37, "0 to 0.3 eV": 0.39, "0 to 1.5 eV": 0.37}, "shares_at_the_fermi_level_percent": {"In 5p": 32, "Al 3p": 11, "In 5s": 3, "the rest": 55}, "states_at_the_fermi_level_per_eV_per_atom_of_its_element": {"In 5s": 0.058, "In 5p": 0.63, "Al 3p": 0.65}}, "structure": {"cell": {"a": 4.438, "c": 17.745}, "sites": [["Mg", "1a", 0, 0, 0], ["Mg", "1b", 0, 0, 0.5], ["Mg", "2g", 0, 0, 0.2527], ["Mg", "4i", 0, 0.5, 0.1262], ["Mg", "4i", 0, 0.5, 0.3799], ["In", "1c", 0.5, 0.5, 0], ["In", "2h", 0.5, 0.5, 0.2526], ["Al", "1d", 0.5, 0.5, 0.5]], "relaxed_in": "r²SCAN", "starting_structure": "a calculated one from the Alexandria database"}, "ground_state": {"method": "r²SCAN", "program": "our DFT code", "energy_above_hull_meV_per_atom": 6, "magnetic_order": "none"}, "notes_on_the_results": {"notes": ["Within 1.5 eV of the Fermi level the density of states, per eV and atom and averaged over about 0.1 eV, is highest (0.42) at +0.95 eV. Within 1.5 eV of the Fermi level it is lowest (0.29) at +1.35 eV.", "The rest of the states lies in shells that aren't named, such as most elements' outer s, or in no orbital, as between the atoms. At the Fermi level it is so large that the named shells are a poor description. Most metals' empty p shells aren't projected on, so their neighbours' counts and shares take in part of that weight."]}, "run_times": {"this_property": ["Our DFT code, r²SCAN single point with density of states (16 atoms, 192 k-points, 900-point k-mesh for the density of states): 23 s on 16 vCPUs (AMD EPYC)."]}}